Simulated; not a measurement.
{"series": "Responses to fields and strains: Fluorite oxides, in a cell of 32 formula units, as a (011) film at 0% strain", "what_changes": "the host", "about": "These values are gathered from the members' own records, and the series may have further members that aren't given here. A pair of members is compared in the methods that have both. The methods disagree on it if two put it in opposite orders, each by more than any stated margin, and it's otherwise too close to tell if one is within that margin. Signs are counted likewise. A percentage is null where the mean size is within the margin. Agreement between methods doesn't show that they're right.", "quantities": [{"quantity": "the polar phase's static permittivity normal to the film", "methods_and_checks": ["DFT, for one domain at 0 K, from structures that the learned potential PET-MAD proposed. Each functional has its own relaxations. Against measurements, the static permittivity of stress-free cells in r²SCAN+rVV10 had errors of −31 to +145% (8 values) in HfO2 and its alloys and −11 to +27% (6 values) in ZrO2 and its alloys."], "members": [{"member": "Hf0.5Zr0.5O2", "r²SCAN+rVV10": 24.3, "r²SCAN": 25.2, "PBEsol": 25.7, "LDA": 24.1}, {"member": "HfO2", "r²SCAN+rVV10": 22.1, "r²SCAN": 22.8, "PBEsol": 23.4, "LDA": 22.1}, {"member": "ZrO2", "r²SCAN+rVV10": 26.8, "r²SCAN": 27.8, "PBEsol": 28.2, "LDA": 26.2}], "agreement": {"margin": 0.3, "all methods": {"on_each_member's_sign": {"agree": 3, "disagree": 0}, "on_each_pair's_order": {"agree": 3, "disagree": 0}}, "r²SCAN against r²SCAN+rVV10": {"on_each_member's_sign": {"agree": 3, "disagree": 0}, "on_each_pair's_order": {"agree": 3, "disagree": 0}, "mean_difference": 0.867, "mean_absolute_difference_as_percent_of_the_mean_size": 3.6, "mean_absolute_difference_in_changes_between_members_as_percent_of_their_mean_size": 6.4}, "PBEsol against r²SCAN+rVV10": {"on_each_member's_sign": {"agree": 3, "disagree": 0}, "on_each_pair's_order": {"agree": 3, "disagree": 0}, "mean_difference": 1.37, "mean_absolute_difference_as_percent_of_the_mean_size": 5.6, "mean_absolute_difference_in_changes_between_members_as_percent_of_their_mean_size": 2.1}, "LDA against r²SCAN+rVV10": {"on_each_member's_sign": {"agree": 3, "disagree": 0}, "on_each_pair's_order": {"agree": 3, "disagree": 0}, "mean_difference": -0.267, "mean_absolute_difference_as_percent_of_the_mean_size": 1.1, "mean_absolute_difference_in_changes_between_members_as_percent_of_their_mean_size": 12.8}}}, {"quantity": "the polar phase's e33, in C/m²", "methods_and_checks": ["DFT, for one domain at 0 K, from structures that the learned potential PET-MAD proposed. Each functional has its own relaxations. Signs are for an axis along the polarisation, as counted from the fluorite structure. This quantity wasn't checked against measurements in HfO2 or ZrO2."], "members": [{"member": "Hf0.5Zr0.5O2", "r²SCAN+rVV10": -1.51, "r²SCAN": -1.37, "PBEsol": -1.43, "LDA": -1.61}, {"member": "HfO2", "r²SCAN+rVV10": -1.4, "r²SCAN": -1.28, "PBEsol": -1.34, "LDA": -1.47}, {"member": "ZrO2", "r²SCAN+rVV10": -1.66, "r²SCAN": -1.49, "PBEsol": -1.57, "LDA": -1.78}], "agreement": {"margin": 0.015, "all methods": {"on_each_member's_sign": {"agree": 3, "disagree": 0}, "on_each_pair's_order": {"agree": 3, "disagree": 0}}, "r²SCAN against r²SCAN+rVV10": {"on_each_member's_sign": {"agree": 3, "disagree": 0}, "on_each_pair's_order": {"agree": 3, "disagree": 0}, "mean_difference": 0.143, "mean_absolute_difference_as_percent_of_the_mean_size": 9.4, "mean_absolute_difference_in_changes_between_members_as_percent_of_their_mean_size": 19.2}, "PBEsol against r²SCAN+rVV10": {"on_each_member's_sign": {"agree": 3, "disagree": 0}, "on_each_pair's_order": {"agree": 3, "disagree": 0}, "mean_difference": 0.0767, "mean_absolute_difference_as_percent_of_the_mean_size": 5.0, "mean_absolute_difference_in_changes_between_members_as_percent_of_their_mean_size": 11.5}, "LDA against r²SCAN+rVV10": {"on_each_member's_sign": {"agree": 3, "disagree": 0}, "on_each_pair's_order": {"agree": 3, "disagree": 0}, "mean_difference": -0.0967, "mean_absolute_difference_as_percent_of_the_mean_size": 6.3, "mean_absolute_difference_in_changes_between_members_as_percent_of_their_mean_size": 19.2}}}, {"quantity": "the polar phase's d33 with its plane clamped, in pm/V", "methods_and_checks": ["DFT, for one domain at 0 K, from structures that the learned potential PET-MAD proposed. Each functional has its own relaxations. Signs are for an axis along the polarisation, as counted from the fluorite structure. This quantity wasn't checked against measurements in HfO2 or ZrO2."], "members": [{"member": "Hf0.5Zr0.5O2", "r²SCAN+rVV10": -1.9, "r²SCAN": -1.78, "PBEsol": -1.71, "LDA": -1.74}, {"member": "HfO2", "r²SCAN+rVV10": -1.45, "r²SCAN": -1.37, "PBEsol": -1.33, "LDA": -1.31}, {"member": "ZrO2", "r²SCAN+rVV10": -2.15, "r²SCAN": -1.95, "PBEsol": -1.9, "LDA": -1.97}], "agreement": {"margin": 0.05, "all methods": {"on_each_member's_sign": {"agree": 3, "disagree": 0}, "on_each_pair's_order": {"agree": 3, "disagree": 0}}, "r²SCAN against r²SCAN+rVV10": {"on_each_member's_sign": {"agree": 3, "disagree": 0}, "on_each_pair's_order": {"agree": 3, "disagree": 0}, "mean_difference": 0.133, "mean_absolute_difference_as_percent_of_the_mean_size": 7.3, "mean_absolute_difference_in_changes_between_members_as_percent_of_their_mean_size": 17.1}, "PBEsol against r²SCAN+rVV10": {"on_each_member's_sign": {"agree": 3, "disagree": 0}, "on_each_pair's_order": {"agree": 3, "disagree": 0}, "mean_difference": 0.187, "mean_absolute_difference_as_percent_of_the_mean_size": 10.2, "mean_absolute_difference_in_changes_between_members_as_percent_of_their_mean_size": 18.6}, "LDA against r²SCAN+rVV10": {"on_each_member's_sign": {"agree": 3, "disagree": 0}, "on_each_pair's_order": {"agree": 3, "disagree": 0}, "mean_difference": 0.16, "mean_absolute_difference_as_percent_of_the_mean_size": 8.7, "mean_absolute_difference_in_changes_between_members_as_percent_of_their_mean_size": 5.7}}}, {"quantity": "the tetragonal phase's static permittivity normal to the film, with its fourfold axis in the film's plane", "methods_and_checks": ["DFT, for one domain at 0 K, from structures that the learned potential PET-MAD proposed. Each functional has its own relaxations. Against measurements, the static permittivity of stress-free cells in r²SCAN+rVV10 had errors of −31 to +145% (8 values) in HfO2 and its alloys and −11 to +27% (6 values) in ZrO2 and its alloys."], "members": [{"member": "Hf0.5Zr0.5O2", "r²SCAN+rVV10": 101.3, "r²SCAN": 135.1, "PBEsol": 108.9, "LDA": 74.4}, {"member": "HfO2", "r²SCAN+rVV10": 168.2, "r²SCAN": 308.4, "PBEsol": 186.2, "LDA": 105.0}, {"member": "ZrO2", "r²SCAN+rVV10": 72.6, "r²SCAN": 85.5, "PBEsol": 78.5, "LDA": 58.6}], "agreement": {"margin": 1.0, "all methods": {"on_each_member's_sign": {"agree": 3, "disagree": 0}, "on_each_pair's_order": {"agree": 3, "disagree": 0}}, "r²SCAN against r²SCAN+rVV10": {"on_each_member's_sign": {"agree": 3, "disagree": 0}, "on_each_pair's_order": {"agree": 3, "disagree": 0}, "mean_difference": 62.3, "mean_absolute_difference_as_percent_of_the_mean_size": 54.6, "mean_absolute_difference_in_changes_between_members_as_percent_of_their_mean_size": 133.2}, "PBEsol against r²SCAN+rVV10": {"on_each_member's_sign": {"agree": 3, "disagree": 0}, "on_each_pair's_order": {"agree": 3, "disagree": 0}, "mean_difference": 10.5, "mean_absolute_difference_as_percent_of_the_mean_size": 9.2, "mean_absolute_difference_in_changes_between_members_as_percent_of_their_mean_size": 12.7}, "LDA against r²SCAN+rVV10": {"on_each_member's_sign": {"agree": 3, "disagree": 0}, "on_each_pair's_order": {"agree": 3, "disagree": 0}, "mean_difference": -34.7, "mean_absolute_difference_as_percent_of_the_mean_size": 30.4, "mean_absolute_difference_in_changes_between_members_as_percent_of_their_mean_size": 51.5}}}, {"quantity": "the monoclinic phase's static permittivity normal to the film, with its long axis (when stress-free) at about 45° to the film's normal, its twofold axis in the film's plane and the normal within its acute angle", "methods_and_checks": ["DFT, for one domain at 0 K, from structures that the learned potential PET-MAD proposed. Each functional has its own relaxations. Against measurements, the static permittivity of stress-free cells in r²SCAN+rVV10 had errors of −31 to +145% (8 values) in HfO2 and its alloys and −11 to +27% (6 values) in ZrO2 and its alloys."], "members": [{"member": "Hf0.5Zr0.5O2", "r²SCAN+rVV10": 19.8, "r²SCAN": 20.5, "PBEsol": 20.8, "LDA": 19.4}, {"member": "HfO2", "r²SCAN+rVV10": 18.3, "r²SCAN": 19.1, "PBEsol": 19.4, "LDA": 18.2}, {"member": "ZrO2", "r²SCAN+rVV10": 21.3, "r²SCAN": 21.9, "PBEsol": 22.2, "LDA": 20.7}], "agreement": {"margin": 0.2, "all methods": {"on_each_member's_sign": {"agree": 3, "disagree": 0}, "on_each_pair's_order": {"agree": 3, "disagree": 0}}, "r²SCAN against r²SCAN+rVV10": {"on_each_member's_sign": {"agree": 3, "disagree": 0}, "on_each_pair's_order": {"agree": 3, "disagree": 0}, "mean_difference": 0.7, "mean_absolute_difference_as_percent_of_the_mean_size": 3.5, "mean_absolute_difference_in_changes_between_members_as_percent_of_their_mean_size": 6.7}, "PBEsol against r²SCAN+rVV10": {"on_each_member's_sign": {"agree": 3, "disagree": 0}, "on_each_pair's_order": {"agree": 3, "disagree": 0}, "mean_difference": 1.0, "mean_absolute_difference_as_percent_of_the_mean_size": 5.1, "mean_absolute_difference_in_changes_between_members_as_percent_of_their_mean_size": 6.7}, "LDA against r²SCAN+rVV10": {"on_each_member's_sign": {"agree": 3, "disagree": 0}, "on_each_pair's_order": {"agree": 3, "disagree": 0}, "mean_difference": -0.367, "mean_absolute_difference_as_percent_of_the_mean_size": 1.9, "mean_absolute_difference_in_changes_between_members_as_percent_of_their_mean_size": 16.7}}}]}